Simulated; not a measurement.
{"formula": "OsTe2Cl12", "space_group": "P-1", "property": "orbital make-up of the electronic states", "method": {"name": "r²SCAN+rVV10, with Löwdin's projections of the states", "program": "our DFT code", "known_error": "In our tests on 61 crystals, our DFT code and VASP agreed within 0.05 eV on a centre and 1 point on a share nine times in ten, but another choice of orbitals often changes a share by 10 to 60% of itself, and typically moves a centre by 0.1 eV, or by 0.3 for an early metal's d and 0.7 for a metal's p."}, "notes": ["Our DFT code projects the states on free atoms' orbitals, made orthogonal by Löwdin's method, and our own script averages over energy, so counts and shares are approximate.", "A shell's centre is the mean energy of the middle 80% of its filled states, over all its element's atoms, and its marks are the means around their 10% and 90% points. Its count includes its share of the bonds, so a formally empty shell has one too.", "Energies are from the valence-band top, and states are counted down to −12 eV, or −17 for Te 5s, Te 5p and Cl 3p. A shell may have gaps between its marks, so its centre is a mean and needn't be a level. Weight in a distant band can pull a mark far out, and the centre too.", "The shares of the highest filled and the lowest empty state are means over any states that are degenerate with them. Those within 0.3 eV can differ, since a flatter band nearby can outweigh that state.", "The rest of the states lies in shells that aren't named, such as most elements' outer s, or in no orbital, as between the atoms. Most metals' empty p shells aren't projected on, so their neighbours' counts and shares take in part of that weight.", "These states are calculated without spin–orbit coupling, which would split Os 5d and Te 5p.", "The remaining notes are on the crystal's structure and ground state.", "Without a U, the gap in r²SCAN+rVV10 of a compound with moments on an open d shell can be several times too narrow.", "The magnetic orders were compared without spin–orbit coupling, which is strong on Os, and can change which is lowest.", "r²SCAN+rVV10 can choose the wrong magnetic order, or give one to a crystal that really has none."], "caution": "The crystal's structure or ground state is in some doubt; see the notes after the results.", "structure": {"cell": {"a": 6.461, "b": 6.927, "c": 10.538, "alpha": 70.94, "beta": 76.24, "gamma": 64.45}, "sites": [["Os", "1a", 0, 0, 0], ["Te", "2i", 0.249, 0.2559, 0.2474], ["Cl", "2i", -0.0045, 0.0219, 0.2169], ["Cl", "2i", 0.0343, 0.6947, 0.5687], ["Cl", "2i", 0.0813, 0.3194, 0.9041], ["Cl", "2i", 0.3926, 0.7903, 0.9935], ["Cl", "2i", 0.4323, 0.436, 0.308], ["Cl", "2i", 0.4863, 0.9032, 0.3591]], "relaxed_in": "r²SCAN+rVV10", "starting_structure": "a calculated one from the Materials Project"}, "values": {"filled_shells": {"Os 5d": {"electrons_per_atom": 6.0, "centre_eV": -3.56, "lower_mark_eV": -5.9, "upper_mark_eV": -0.4}, "Te 5s": {"electrons_per_atom": 1.4, "centre_eV": -10.38, "lower_mark_eV": -11.7, "upper_mark_eV": -2.5}, "Te 5p": {"electrons_per_atom": 2.6, "centre_eV": null, "lower_mark_eV": null, "upper_mark_eV": -3.8}, "Cl 3p": {"electrons_per_atom": 5.3, "centre_eV": -3.39, "lower_mark_eV": -5.9, "upper_mark_eV": -1.9}}, "shares_within_0.3_eV_of_the_valence_band_top_percent": {"Os 5d": 59, "Cl 3p": 36, "Te 5p": 3, "Te 5s": 1, "the rest": 2}, "shares_within_0.3_eV_of_the_conduction_band_bottom_percent": {"Os 5d": 64, "Cl 3p": 30, "Te 5p": 3, "the rest": 2}, "shares_of_the_highest_filled_state_percent": {"Os 5d": 58, "Cl 3p": 38, "Te 5s": 2, "Te 5p": 1, "the rest": 1}, "shares_of_the_lowest_empty_state_percent": {"Os 5d": 61, "Cl 3p": 30, "Te 5p": 5, "Te 5s": 1, "the rest": 2}}, "ground_state": {"method": "r²SCAN+rVV10", "program": "our DFT code", "energy_above_hull_meV_per_atom": 2, "magnetic_order": "antiferromagnetic", "kind_of_order_is_decided_in_this_method": false}, "notes_on_the_results": {"notes": ["Part of Te 5p lies far down, among the s bands, which pull its lower mark down to −14.7 eV, and can pull its centre too, which comes out at −6.59 eV, so neither is given as a value.", "The remaining notes are on the crystal's structure and ground state.", "Learned potentials relaxed some other structures of this formula and put them higher, and DFT didn't calculate them, so one may still be lower.", "The magnetic order is undecided, since the lowest states are too close to rank with confidence.", "The gap depends on the order: in r²SCAN+rVV10 and on the same k-points, another state, with a net moment of 2.0 μB per formula unit, has a gap that is 0.13 eV narrower.", "The ground state's band edges weren't searched for again with spin–orbit coupling, so its gap with that may be too wide."]}, "run_times": {"this_property": ["Our DFT code, r²SCAN+rVV10 single point with density of states (30 atoms, 45 k-points, 270-point k-mesh for the density of states, spin-polarised): 11 min on 16 vCPUs (Intel Xeon)."]}}